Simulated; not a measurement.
{"formula": "FrGdW2O8", "space_group": "C2/c", "property": "magnetic ordering temperature, exchange couplings and magnons", "method": {"name": "r²SCAN+U (U = 3 eV on W) fit to collinear orders' energies, with a classical Monte Carlo", "program": "The DFT code and UppASD 6.0.2", "known_error": "Our tests had too few crystals with such spins to give its error."}, "notes": ["These values belong to the calculated collinear order, which may well not be the real one, and another order would have others.", "The couplings are from the energies of collinear orders, with the relaxed crystal held. 16 runs were made, in cells of up to 48 atoms. The k-meshes have 16 to 27 points.", "The magnons are from linear spin-wave theory without anisotropy.", "The Curie–Weiss temperature is much rougher than an ordering temperature, and can have the wrong sign where couplings compete.", "A coupling's neighbours are the number of such pairs that an atom of its first site has, on average.", "With the same couplings, quantum spins S would have mean-field and Curie–Weiss temperatures (S + 1)/S times as large as these classical ones.", "The model leaves out the spins' dipolar energy, which matters where they order at a few kelvin.", "With a U the couplings and magnons may still be too strong. Classical spins order too low, which can hide that in the temperature.", "The values leave out spin–orbit coupling.", "The remaining notes are on the crystal's structure and ground state.", "Nearly all the compounds of Fr from which the hull is built are copies of like elements' compounds, so a missing competing phase is likelier than usual.", "In our tests on oxides, the gap in r²SCAN with a U missed measured ones by 0.5 eV on average, and was about as often too wide as too narrow.", "With spin–orbit coupling a gap in r²SCAN+U is usually too narrow, so it needn't be nearer the real one than the gap without.", "r²SCAN+U can choose the wrong magnetic order, or give one to a crystal that really has none."], "caution": "The crystal's structure or ground state is in some doubt; see the notes after the results.", "values": {"neel_temperature_K": 0.48, "mean_field_temperature_K": 0.83, "curie_weiss_temperature_K": -0.72, "model_keeps_the_order": true, "magnon_bandwidth_meV": 0.067, "fastest_magnon_speed_km_per_s": 0.033, "slowest_magnon_speed_km_per_s": 0.02, "mean_spins_with_what_they_induce_μB": {"Gd": 7.0}, "chief_couplings": [{"pair": "Gd–Gd", "distance_Å": 4.19, "neighbours": 2, "spins": "opposed", "J_meV": -0.08}, {"pair": "Gd–Gd", "distance_Å": 6.19, "neighbours": 2, "spins": "opposed", "J_meV": 0.0}, {"pair": "Gd–Gd", "distance_Å": 7.02, "neighbours": 2, "spins": "opposed", "J_meV": -0.03}, {"pair": "Gd–Gd", "distance_Å": 7.63, "neighbours": 4, "spins": "parallel", "J_meV": 0.0}, {"pair": "Gd–Gd", "distance_Å": 7.95, "neighbours": 4, "spins": "parallel", "J_meV": 0.0}]}, "structure": {"cell": {"a": 10.837, "b": 10.749, "c": 7.643, "beta": 130.15}, "sites": [["Fr", "4e", 0, 0.196, 0.25], ["Gd", "4e", 0, 0.7737, 0.25], ["W", "8f", 0.1911, 0.4962, 0.7245], ["O", "8f", 0.022, 0.3943, 0.9682], ["O", "8f", 0.1382, 0.0789, 0.7066], ["O", "8f", 0.1832, 0.4357, 0.4293], ["O", "8f", 0.2261, 0.1548, 0.1334]], "relaxed_in": "r²SCAN+U (U = 3 eV on W)", "starting_structure": "a guess, made by putting other elements into another crystal's structure, with its cell estimated from like compounds, by learned potentials and a fit to DFT's volumes"}, "ground_state": {"method": "r²SCAN+U", "program": "dft", "energy_above_hull_meV_per_atom": 9, "magnetic_order": "antiferromagnetic", "kind_of_order_is_decided_in_this_method": false}, "notes_on_the_results": {"notes": ["They are fitted to E = −Σ J e·e over pairs of unit vectors, so a positive J favours parallel spins. There are 7 couplings, out to 8.3 Å, which take in those of longer bonds. Of the couplings, 2 are too small to tell from none, and taken as none. The fit misses the energies by 0.00 meV per spin, where those energies span 0.20 meV per spin.", "All of one atom's couplings add up to: Gd +0.22 meV. In such a sum each counts as positive where it favours this order. In the model, parallel spins lie 0.20 meV per spin above this order, with the structure held.", "In the model this order is stable against every small turn, so no spiral, canting or other order lies lower.", "The remaining notes are on the crystal's structure and ground state.", "The magnetic order is undecided, since the lowest states are too close to rank with confidence."]}, "run_times": {"this_property": ["r²SCAN+U single point, 2 runs (24 atoms, 3×3×3 k-mesh, spin-polarised): 2.1 to 3.3 min each on 4 vCPUs (Intel Xeon).", "r²SCAN+U single point, 14 runs (48 atoms, spin-polarised): from 71 s (16 k-points) to 3.8 min (18 k-points) on 16 vCPUs (Intel Xeon), summing to 30 min.", "UppASD, classical Heisenberg Monte Carlo temperature scan with the model's ground state and spin waves (2 spins and 14 couplings per cell, supercells of some thousands of spins): 15 s on 16 vCPUs (Intel Xeon).", "Together these used 8.4 vCPU-hours."]}}